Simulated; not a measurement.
{"material": "amorphous Zn₆₃Sn₂₂In₁₅ oxide", "nominal_atomic_percent": {"In": 6.54, "O": 56.43, "Sn": 9.59, "Zn": 27.45}, "how_its_cells_were_made": "The learned potential PET-MAD-S 1.6 cooled 6 melts of about 99 atoms (starting temperature 3000 to 4000 K) at 66 to 87 K/ps, with its pressure corrected to DFT's, to 45% of their starting temperature, and then to 300 K in a few ps. VASP, in r²SCAN+rVV10 without spin, then relaxed each glass's atoms and volume at 0 K. Springs kept the hot anions from pairing. So fast a quench leaves more disorder than a real glass has, and the composition may really crystallise or unmix.", "cell": "Number 5 of 6. One cell's values scatter about the glass's.", "atoms_in_the_cell": {"In": 6, "O": 56, "Sn": 10, "Zn": 27}, "structure": {"method": "A learned potential's quench, last relaxed in r²SCAN+rVV10 by our DFT code.", "cubic_cell_side_angstrom": 10.726, "positions_angstrom": {"In": [[9.2, 4.8, 7.9], [5.03, 4.91, 2.78], [7.12, 1.62, 0.93], [8.46, 8.89, 0.72], [10.06, 0.17, 6.09], [1.27, 8.23, 0.61]], "O": [[2.0, 2.93, 8.28], [8.43, 0.5, 7.39], [4.38, 7.96, 7.08], [6.77, 0.96, 9.59], [4.85, 8.42, 2.17], [9.01, 2.01, 0.06], [7.05, 2.11, 3.09], [3.28, 6.26, 2.28], [6.38, 10.46, 4.45], [8.22, 7.58, 2.3], [9.55, 9.84, 4.32], [0.83, 3.42, 1.8], [6.45, 2.62, 5.68], [3.7, 2.36, 10.07], [4.83, 2.99, 7.81], [3.43, 3.66, 2.27], [3.01, 7.91, 10.25], [4.56, 0.82, 2.11], [9.81, 1.33, 2.34], [0.35, 7.83, 9.46], [1.21, 0.82, 6.55], [6.06, 3.42, 0.89], [5.2, 5.28, 9.52], [5.7, 8.38, 9.56], [5.94, 6.15, 1.2], [4.08, 4.59, 4.81], [5.72, 5.65, 6.82], [10.72, 6.05, 7.37], [0.47, 6.41, 1.64], [6.89, 5.16, 3.74], [5.05, 7.25, 4.48], [1.03, 3.78, 5.04], [8.6, 9.16, 9.45], [1.45, 0.8, 3.62], [7.41, 10.41, 1.67], [10.39, 9.47, 1.19], [7.62, 3.61, 8.95], [9.89, 6.63, 4.4], [1.8, 0.53, 0.46], [7.91, 6.25, 8.95], [3.41, 0.03, 8.57], [2.29, 6.88, 5.01], [2.21, 5.09, 10.22], [2.88, 5.51, 7.64], [1.99, 9.05, 2.46], [9.17, 1.84, 4.95], [7.28, 8.04, 5.88], [5.81, 10.41, 7.21], [3.7, 9.56, 4.75], [9.99, 2.93, 7.81], [3.72, 1.82, 4.79], [8.16, 4.65, 6.1], [8.71, 4.99, 0.83], [9.42, 4.08, 3.27], [10.03, 8.9, 6.97], [0.01, 0.66, 9.25]], "Sn": [[3.56, 4.12, 9.0], [3.27, 7.94, 3.52], [1.94, 4.98, 1.45], [6.94, 4.94, 10.53], [8.73, 1.79, 8.85], [9.41, 5.98, 2.56], [5.48, 9.05, 5.72], [7.94, 3.42, 4.47], [2.04, 1.23, 9.32], [3.9, 6.21, 6.07]], "Zn": [[10.56, 9.59, 8.74], [4.3, 2.41, 1.08], [6.89, 9.79, 8.78], [9.3, 7.55, 8.33], [9.17, 8.18, 5.29], [10.59, 0.71, 0.67], [4.67, 7.43, 0.37], [2.67, 0.32, 2.17], [0.9, 2.79, 6.71], [5.02, 1.19, 8.66], [7.0, 0.84, 6.15], [0.6, 5.78, 5.44], [9.68, 3.29, 1.38], [3.87, 8.91, 8.8], [2.52, 0.31, 5.24], [2.63, 3.31, 4.07], [5.36, 1.46, 3.89], [7.06, 6.18, 5.46], [0.24, 10.06, 3.03], [4.48, 3.06, 5.98], [6.39, 7.3, 2.8], [0.13, 2.4, 3.67], [5.96, 6.85, 8.38], [5.72, 10.03, 2.5], [6.52, 3.94, 7.34], [8.38, 0.49, 3.44], [1.48, 6.42, 8.73]]}}, "density": {"method": "The volume that VASP's r²SCAN+rVV10 gave after the learned potential's quench.", "known_error": "It was 4% from the measured density (root mean square) in 45 oxide glasses and dense films.", "g_per_cm3": 6.11}, "thermal_conductivity": {"method": "Calculated by the harmonic theory of Allen and Feldman, in r²SCAN+rVV10 without spin, by our plane-wave PAW DFT code. That relaxed the cell's atoms again at its volume, to 0.003 eV/Å, and found its force constants by perturbation theory, at 500 eV and Γ. They were interpolated to 4×4×4 wavevectors, with the long-ranged forces of the Born charges. A mode's diffusivity sums its couplings to the others by the heat flux, and we gave that sum's delta function a Gaussian's standard deviation of 0.94 meV, which is four spacings of the lower half of the modes. The modes have Bose–Einstein statistics, and the structure is frozen at every temperature. Anharmonicity, the long free paths of sound waves, any electrons' heat and a film's interfaces are left out.", "known_error": "It usually reads low, and it failed its check on films. For about 55 bulk oxide glasses at room temperature, it gave a median 0.8 of the measured value, and 0.65 to 1.1 for eight in ten. About a quarter of those were measured as diffusivities, which we multiplied by our own heat capacities. For 19 oxide and nitride films the median was 0.8 too, but that range was 0.5 to 1.6, and it predicted the changes between one laboratory's films no better than assuming none. In–Zn and In–Ga–Zn oxides read 0.45 to 0.75, and no oxide of Hf or Zr could be checked. Other temperatures are nearly unchecked, and the cold values can be much lower still, as Si₃N₄'s was at 100 K.", "at_300_k_w_per_m_k": 0.838, "along_x_y_and_z_at_300_k_w_per_m_k": [0.84, 0.841, 0.834], "by_temperature_w_per_m_k": {"100 K": 0.485, "150 K": 0.631, "200 K": 0.728, "250 K": 0.794, "300 K": 0.838, "400 K": 0.892, "500 K": 0.921, "600 K": 0.938}}, "dielectric_response": {"method": "Perturbation theory in r²SCAN+rVV10 by our DFT code, on a shifted 2×2×2 mesh, with the ions' part from the harmonic modes at Γ. One soft mode can dominate that part in a cell.", "known_error": "These weren't themselves checked against measurements. In 356 oxide cells both constants were a median 2% above those of a method in VASP, whose static constant erred by about 25% against measured oxides. That one was 1.6 to 1.8 times too high for five of nine films with much La or Zr, and only 0.4 to 0.6 of the four highest measured constants, those of Nb₂O₅, SrTa₂O₆, LaLuO₃ and a bismuth borate.", "electronic_dielectric_constant": 4.38, "static_dielectric_constant": 15.0, "mean_born_charges_e": {"In": 3.16, "O": -2.1, "Sn": 4.0, "Zn": 2.16}}, "run_times": ["r²SCAN+rVV10 relaxation, perturbation theory with a field and Allen–Feldman sums in our DFT code (99 atoms): 716 s on 16 vCPUs (AMD EPYC)."]}